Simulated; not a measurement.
{"formula": "Y3CoRu2", "space_group": "P4/mmm", "property": "magnetocrystalline anisotropy and orbital moments", "method": {"name": "r²SCAN with spin–orbit coupling, in the projected form, by second variation, summed by tetrahedra", "program": "dft", "known_error": "On 20 ferromagnetic metals in our tests, given their measured structures and orders, it had the measured easy direction for 16 and the anisotropy constant within a factor of two for 10, but another order can reverse its sign. r²SCAN has no unique form for spins that can tilt. On 60 random magnets with small cells, in the DFT code but with smearing, older PAW data and coarser k-meshes, the spin–orbit part in its multicollinear form, which we trust less, differed from the projected form's by a median of 21%, and had the other sign for 6. In the projected form, second variation came within 10% of self-consistent runs for 56 of the 58 of those that had both."}, "notes": ["The anisotropy is for 0 K, and includes the dipolar energy. We haven't tested the orbital moments against measurements.", "An element's sites are numbered as they come in the structure.", "The remaining notes are on the crystal's structure and ground state.", "r²SCAN puts the magnetic metals Cr, Fe and Co too low in energy beside many of their compounds, so one that has been made can seem unstable, most of all where that element is among its competing phases.", "r²SCAN can give a metal moments that are too large, or that the real one lacks, and can choose the wrong order."], "caution": "Some of these results are doubtful; see the notes after them.", "values": {"anisotropy_constant_MJ_per_m3": -0.044, "anisotropy_energy_meV_per_magnetic_atom": -0.032, "easy_plane_at_right_angles_to": "c", "direction_is_clear_of_the_k_point_error": true, "orbital_moments_μB": {"spins along c": {"Y2": -0.004, "Co": 0.051, "Ru": 0.004}, "spins along a": {"Y2": -0.006, "Co": 0.054, "Ru": 0.002}}}, "structure": {"cell": {"a": 3.396, "c": 10.154}, "sites": [["Y", "1a", 0, 0, 0], ["Y", "2g", 0, 0, 0.3332], ["Co", "1d", 0.5, 0.5, 0.5], ["Ru", "2h", 0.5, 0.5, 0.1693]], "relaxed_in": "r²SCAN", "starting_structure": "a calculated one from the Alexandria database"}, "ground_state": {"method": "r²SCAN", "program": "dft", "energy_above_hull_meV_per_atom": 47, "magnetic_order": "antiferromagnetic"}, "notes_on_the_results": {"notes": ["In the calculated order, spins are parallel out to 9.61 Å, and opposed in all of the Co–Co pairs at 10.15 Å and in none at 10.19 Å. The real crystal's pattern can be another.", "Spin–orbit coupling is added to the collinear state by second variation. In r²SCAN the spin moments within atomic spheres are Y2 ±0.15, Co ±1.43 μB.", "The spins lie in the plane at right angles to c. Along c they cost 0.0324 meV per magnetic atom more, so K = −0.044 MJ/m³, to within about 0.016 from the k-points and how they are summed.", "In meV per magnetic atom, the energy along a less that along c is made of −0.0188 from spin–orbit coupling in second variation with smearing, −0.0079 from removing the smearing and −0.0057 from the dipolar fields between the atoms (without a sample's shape). Half the change in each element's spin–orbit energy is Y +0.1008, Co −0.0661, Ru −0.0548. That splits what two elements cause together equally between them, and would add up to the first part if second order were exact.", "Orbital moments are means over a site's atoms, projected on orthogonalised (Löwdin) atomic orbitals, in second variation, and positive where parallel to the atom's spin.", "The elements' parts nearly cancel, so second variation may be far off a self-consistent result.", "The dipolar part is summed over the spin density of the run without spin–orbit coupling. It leaves out each atom's field on itself, taking an atom to be all the points that lie nearest to it. With touching spheres as the atoms, it would be −0.0042 meV per magnetic atom, in place of −0.0057.", "In its projected form, r²SCAN sees the spin density only along the direction that is being tested, so a tilt of the spins away from that direction has no exchange field.", "The finest k-mesh has 1,296 points. The directions' energies are summed on it by tetrahedra, which have no smearing but converge more slowly with the k-mesh. The density, the spin and orbital moments and the elements' shares have a Gaussian smearing of 0.1 eV. The PAW data and the cutoff, of 561 eV, are the defaults of the DFT code."]}, "run_times": {"this_property": ["r²SCAN single point (12 atoms, 162 k-points, spin-polarised): 47 s on 4 vCPUs (Intel Xeon).", "NumPy and SciPy, dipolar sum over the spin density: 10 s on 4 vCPUs (Intel Xeon).", "r²SCAN single point with force-theorem magnetic anisotropy, continued from the converged state, 2 runs (12 atoms, 162 k-points, spin-polarised): 2.3 min and 6.6 min (1,296-point k-mesh for the non-self-consistent bands) on 4 vCPUs (Intel Xeon).", "Together these used 39 vCPU-minutes."]}}